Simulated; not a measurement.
{"material": "Fm-3m HfO₂(110), distorted by relaxation, on I4/mmm WSi₂(101)", "what": "A dielectric film's permittivity, and the inverse capacitance of its ideal interface, calculated in r²SCAN+rVV10", "check_against_measurements": "The interface capacitance from this method failed its check against measurements, so it is only an ideal, abrupt interface's and shouldn't be taken for a real device's. On six measured capacitors it did worse than guessing, being about 60 m²/F too low for two of amorphous Al₂O₃, for which sapphire stood in, and from 7 too low to 9 too high for the others. The permittivities were far better than guessing, but also missed the bars that were set beforehand: the static one through a few crystals with soft modes, and the electronic one narrowly.", "cell": {"method": "Both lattices are from r²SCAN+rVV10 in VASP, and the electrode is strained to fit the film. This is the pair's smallest fit, whose faces needn't be those that would grow. The learned potential PET-MAD, with D3's dispersion, relaxed 32 placings and chose the endings and how the two lie. r²SCAN+rVV10 in our DFT code then relaxed the stack to 0.01 eV/Å, within any symmetry that it nearly had, and with the electrode's last 3 Å held where that potential left it. The DFT runs have no spin. It wasn't searched for unstable modes, and nothing tests whether the two would react.", "film": {"bulk_lattice_lengths_A": [5.038, 5.038, 5.038], "atoms": 108, "thickness_between_outer_atoms_A": 20.8, "plane_at_the_interface_before_relaxing": "3 Hf and 6 O"}, "electrode": {"bulk_lattice_lengths_A": [3.204, 3.204, 7.795], "atoms": 48, "thickness_between_outer_atoms_A": 10.9, "plane_at_the_interface_before_relaxing": "4 Si", "strain_in_the_plane": "+3.5% and −3.7%"}, "shortest_distance_across": "1.66 Å, from the electrode's Si to the film's O"}, "warnings": ["Some of these results are doubtful; see the notes after them."], "definitions": "The permittivity is along the film's normal. For a film of thickness t, 1/C per area is t/(ε ε₀) plus this one interface's inverse capacitance, and a capacitor's other interface adds its own. t counts from where the film would begin if all its atoms had the density of its middle, and each Å by which that plane is moved into the film adds 11.29/ε m²/F. A negative value only means that the film acts thinner than t. The added oxide thickness is the same quantity in Å of SiO₂. The electrode's imperfect screening is included. A small part of that, the Fermi level's rise within its bands, was worked out from its levels outside the program. Here t counts from 1.10 Å above the electrode's highest atom. Our DFT code's own output counts t from the input's dielectric_boundary, midway between the two sides, and lacks that small part, so it prints another value.", "with_relaxed_ions": {"method": "r²SCAN+rVV10, on 4×3 k-points with 0.15 eV of Gaussian smearing. A charged sheet over the film draws in 3×10¹² holes per cm², and the values come from a straight line through the potential's change in the film. The ions relax in its field, at 0 K, with the film free along its normal and in shear but clamped in its plane. Constant forces cancel those that the first relaxation left. Electrons were tried first, with frozen ions, and gave no value.", "program": "Our DFT code (PAW, 500 eV)", "known_error": "The permittivity was a median of 4% from measurements at room temperature, on 39 crystals, but four of the five measured above 30 came out 18 to 110% too high. The inverse capacitance failed its check, and in trials on about 40 stacks a thicker film, a tighter relaxation or an electrode's finer k-mesh moved it by up to 0.8 m²/F, but for one that then fell into another structure.", "warnings": ["Some of these results are doubtful; see the notes after them."], "why_null": "The film is too thin or uneven for one permittivity, which varies by 58% in its middle. The inverse capacitance's own estimated error is 1.1 m²/F.", "errors_from_the_lines_bend_and_any_leak_alone": {"permittivity": 40.0, "inverse_capacitance_m2_per_F": 1.0}, "static_permittivity": null, "inverse_interface_capacitance_m2_per_F": null, "added_oxide_thickness_A": null, "notes_on_the_results": {"warnings": ["The gate stack's results may be inaccurate because the permittivity varies by 57.7% near the middle of the film. Use a thicker film of one material.", "So high a permittivity rests on a soft mode, and is very sensitive to the lattice and the temperature."]}}, "with_frozen_ions": {"method": "r²SCAN+rVV10, on 4×3 k-points with 0.15 eV of Gaussian smearing. A charged sheet over the film draws in 3×10¹² holes per cm², and the values come from a straight line through the potential's change in the film. The ions are frozen. Electrons were tried first, with frozen ions, and gave no value.", "program": "Our DFT code (PAW, 500 eV)", "known_error": "The permittivity was 5% too high on average, against 36 measured crystals. This inverse capacitance wasn't compared with measurements. A k-mesh twice as fine moved it by up to 0.3 m²/F on ten electrodes. VASP repeated it within 0.5 on five of the six stacks that had a value in both codes.", "warnings": ["Some of these results are doubtful; see the notes after them."], "errors_from_the_lines_bend_and_any_leak_alone": {"permittivity": 0.06, "inverse_capacitance_m2_per_F": 0.3}, "electronic_permittivity": 4.91, "inverse_interface_capacitance_m2_per_F": 1.8, "added_oxide_thickness_A": 0.6, "notes_on_the_results": {"warnings": ["The gate stack's results may be inaccurate because the permittivity varies by 1.2% near the middle of the film. Use a thicker film of one material."]}}, "bulk_crystal": {"method": "The dielectric response of the film's bulk crystal in r²SCAN+rVV10, along the film's normal, at 0 K and in a fixed cell", "program": "our DFT code", "known_error": "Against measurements, the electronic value was 5% too high on average (41 crystals). The static one was a median of 5% off (43), but up to 60% too high where a mode is soft, and over three times too high in rutile.", "pressure_at_this_lattice_GPa": 1.4, "static_permittivity": 31.9, "electronic_permittivity": 4.93}, "structure": {"about": "As relaxed above. The first 108 atoms are the film's.", "cell_in_the_plane_A": [[3.562, 5.038], [-7.125, 5.038]], "symbols": "Hf O O Hf O O Hf O O Hf O O Hf O O Hf O O Hf O O Hf O O Hf O O Hf O O Hf O O Hf O O Hf O O Hf O O Hf O O Hf O O Hf O O Hf O O Hf O O Hf O O Hf O O Hf O O Hf O O Hf O O Hf O O Hf O O Hf O O Hf O O Hf O O Hf O O Hf O O Hf O O Hf O O Hf O O Hf O O Hf O O Si W Si Si W Si Si W Si Si W Si Si W Si Si W Si Si W Si Si W Si Si W Si Si W Si Si W Si Si W Si Si W Si Si W Si Si W Si Si W Si", "positions_A": "-1.84 7.16 38.75; -3.62 8.42 39.05; -0.06 6.03 39.12; -0.06 4.70 37.53; -1.84 5.80 37.28; -5.40 3.34 37.15; -1.84 8.00 35.07; -3.62 4.28 35.40; -3.62 6.85 35.17; -3.62 5.48 33.62; -1.84 6.74 33.42; -5.41 4.25 33.48; -1.84 7.73 31.55; -3.64 8.73 31.56; -0.05 6.22 31.65; -3.62 5.14 29.91; -1.82 6.62 29.83; -1.83 9.15 29.85; -1.81 7.61 28.01; -3.55 8.68 28.01; -3.63 6.17 28.08; -3.65 5.12 26.35; -1.82 6.53 26.27; -1.80 9.03 26.13; -1.86 7.51 24.42; -3.65 8.60 24.39; -3.60 6.04 24.53; -3.58 5.00 22.67; -2.00 6.49 22.60; -5.47 4.04 22.51; -1.80 7.74 20.80; -3.84 8.88 20.92; -3.31 6.50 20.22; -3.93 5.15 18.86; -0.59 6.95 18.31; -1.95 8.96 19.20; -5.40 7.16 38.75; -0.06 3.39 39.04; -3.62 6.03 39.12; -3.62 4.70 37.53; -5.40 5.80 37.28; 1.73 3.34 37.15; 1.72 2.96 35.07; -3.62 9.32 35.41; -0.06 1.82 35.18; -0.06 0.45 33.63; -5.40 6.74 33.41; 1.72 4.26 33.49; 1.72 2.68 31.53; -0.04 3.69 31.57; -3.62 6.22 31.65; -0.06 0.12 29.87; -5.44 6.62 29.82; 1.72 4.10 29.75; 1.73 2.64 27.98; -0.10 3.61 27.97; -0.10 1.10 28.01; -0.02 0.05 26.25; -5.42 6.55 26.25; 1.79 4.05 26.32; 1.73 2.45 24.35; -0.04 3.45 24.76; 0.05 1.04 24.33; 3.29 4.93 22.68; -4.89 6.60 22.49; 1.46 3.94 22.74; -5.40 7.57 20.72; -0.02 3.76 20.45; 0.03 1.31 21.17; -0.07 0.14 19.30; -5.58 6.39 19.15; 2.05 3.80 18.59; -1.84 2.12 38.75; -3.62 3.39 39.04; -0.06 0.99 39.12; -3.62 9.74 37.53; 1.72 5.80 37.28; -1.84 3.34 37.15; -1.84 2.96 35.08; -0.06 4.28 35.41; -0.06 6.86 35.18; -0.05 5.49 33.63; -1.84 1.71 33.42; -1.83 4.26 33.49; -1.83 2.68 31.53; -3.61 3.69 31.61; -0.07 1.17 31.66; -0.06 5.16 29.88; -1.83 1.59 29.82; -1.84 4.11 29.83; -1.86 2.54 27.95; -3.64 3.64 28.06; -0.02 6.13 28.03; -0.07 5.01 26.21; -1.85 1.47 26.15; -1.95 4.00 26.19; -1.80 2.55 24.41; -3.63 3.51 24.18; -0.19 6.02 24.39; -0.14 5.24 22.47; -1.94 1.44 22.60; -1.65 3.91 22.66; -1.81 2.59 20.84; -3.46 3.87 20.83; -0.24 6.36 20.79; 0.16 5.11 18.75; -1.75 1.28 19.32; -1.94 4.42 18.62; -0.51 1.42 6.00; -5.58 5.01 6.98; 2.70 4.83 7.88; -1.51 2.14 8.88; -6.60 5.73 9.92; 1.67 5.56 10.89; -3.43 9.16 11.90; -0.51 1.44 12.88; -5.58 5.04 13.89; 2.66 4.80 14.91; -4.14 5.90 15.89; -6.58 5.70 16.65; -1.40 7.72 6.00; 0.66 6.27 6.98; -1.75 6.09 7.88; -2.40 8.43 8.88; -0.37 7.00 9.92; -2.79 6.82 10.89; -0.76 5.39 11.89; -1.40 7.72 12.89; 0.63 6.28 13.87; -1.79 6.09 14.94; -1.48 2.10 15.75; -0.27 6.94 16.69; 1.27 3.94 6.00; -3.80 7.53 6.98; 0.92 2.31 7.88; 0.27 4.66 8.88; -4.81 8.25 9.92; -0.12 3.04 10.89; -5.21 6.64 11.90; 1.28 3.94 12.86; -3.82 7.53 13.89; 0.92 2.34 14.90; -2.42 8.44 15.76; 2.26 3.21 16.92; -3.18 5.20 6.00; -1.12 3.75 6.98; -3.53 3.57 7.88; -4.18 5.91 8.88; -2.14 4.47 9.92; -4.57 4.30 10.89; -2.55 2.87 11.89; -3.18 5.21 12.88; -1.15 3.78 13.87; -3.57 3.61 14.91; 0.27 4.64 15.78; -1.99 4.35 16.85"}, "notes_on_the_results": {"warnings": ["In the film's middle, bonds have changed by 0.13 Å rms and the spacing by +1.5%. So it is no longer quite the named crystal."]}, "run_times": ["structure search with the learned potential PET-MAD and D3 (156 atoms): 442 s on 16 vCPUs (AMD EPYC).", "r²SCAN+rVV10 relaxation of the stack in our DFT code (156 atoms): 712 s on 32 vCPUs (AMD EPYC).", "r²SCAN+rVV10 gating of the stack with frozen ions in our DFT code, 2 runs (156 atoms): 683 to 700 s each on 32 vCPUs (AMD EPYC).", "r²SCAN+rVV10 gating of the stack with relaxed ions in our DFT code (156 atoms): 2,672 s on 60 vCPUs (Intel Xeon).", "r²SCAN+rVV10 dielectric response of the bulk crystal in our DFT code (3 atoms): 16 s on 16 vCPUs (AMD EPYC)."]}